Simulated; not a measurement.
{"formula": "Fe2TaSn", "space_group": "Fm-3m", "property": "optical response and colour of a metal", "method": {"name": "r²SCAN", "program": "dft", "known_error": "In our tests on 21 metals, its reflectance near 633 nm missed the measured one by 4 percentage points in the median, but by 19 to 28 in copper, TiN and AuAl₂, and in an earlier test by 38 in VN."}, "notes": ["The spectrum is that of independent particles, without local fields or spin–orbit coupling. The free electrons' damping isn't calculated, but taken as 0.1 eV. The transitions between bands are smeared by 0.1 eV, and their lifetimes, which would smooth peaks and dips, are left out.", "A reflectance is a flat surface's at normal incidence, and the colour is that of its mirror reflection in daylight. They and ε are means over polarisations. The film is free-standing and has that mean ε, and the sunlight is AM1.5G. The sphere is far smaller than the wavelength, and a value for a range is a mean over photon energy. The dip is the lowest clear local minimum from 390 to 750 nm, and its place is only rough.", "These are the figures of the magnetic order that is given, and can change much with that order. The plasma energy and colour can be far off if the moments are false. Its magnetic order, with its orbitals, has less symmetry than the structure, and so adds to any difference between polarisations. Domains, or warmth, would average that part out.", "The lowest plasmon is taken as the first energy at which ε₁ rises through zero with an ε₂ under 2, or under 5 if that zero is sharp. The strongest peak of energy loss can lie far higher. Over 8 eV ε₁ often grazes zero, so the plasmon can be many eV wide, and another zero could have counted. Its energy hasn't been tested against measurement.", "The remaining notes are on the crystal's structure and ground state.", "r²SCAN puts the magnetic metals Cr, Fe and Co too low in energy beside many of their compounds, so one that has been made can seem unstable, most of all where that element is among its competing phases. r²SCAN puts grey tin, the reference for Sn, about 0.1 eV per atom too far below white tin, the metal (against the real difference in Mehl et al., arXiv:2010.07168). So a metal's formation energy can be about 0.1 eV too high for each Sn atom, as our fit to measured intermetallics also finds, with a wide scatter. That changes its energy above the hull only where elemental Sn is a competing phase.", "r²SCAN can give a metal moments that are too large, or that the real one lacks, and can choose the wrong order."], "caution": "The crystal's structure or ground state is in some doubt; see the notes after the results.", "values": {"unscreened_plasma_energy_of_free_electrons_eV": 3.62, "polarisation_of_plasmon_and_onset": "in the direction in which the crystal conducts best", "lowest_plasmon_eV": 19.18, "interband_onset_eV": null, "reflectance_percent": {"450 nm": 47, "550 nm": 46, "633 nm": 52, "650 nm": 52}, "permittivity_at_633_nm": {"ε1": 6.3, "ε2": 22}, "dip_in_reflectance": {"wavelength_nm": 510, "reflectance_percent": 45}, "interband_ε2": {"0.5 eV": 29, "0.75 eV": 24, "1 eV": 23, "1.25 eV": 21, "1.5 eV": 22, "2 eV": 20, "3 eV": 22, "5 eV": 11}, "colour_CIELAB": {"L*": 74, "a*": 5, "b*": 0, "C*": 5}, "sunlight_absorbed_by_an_opaque_piece_percent": 48, "daylight_through_a_10_nm_film_percent": 25, "width_of_hyperbolic_range_eV": null, "absorption_of_a_small_sphere_in_water_um2_per_um3": {"400 to 700 nm": 10, "700 to 1350 nm": 4.6}, "mean_interband_ε2_from_800_to_2500_nm": 23}, "structure": {"cell": {"a": 6.17}, "sites": [["Fe", "8c", 0.25, 0.25, 0.25], ["Ta", "4a", 0, 0, 0], ["Sn", "4b", 0.5, 0.5, 0.5]], "relaxed_in": "r²SCAN", "starting_structure": "a calculated one from the Alexandria database"}, "ground_state": {"method": "r²SCAN", "program": "dft", "energy_above_hull_meV_per_atom": 51, "magnetic_order": "antiferromagnetic"}, "notes_on_the_results": {"notes": ["The free electrons' plasma energy is 3.62 eV (4.3 along a, 4.3 along b and 1.6 along c). The plasmon is given for light polarised in the direction in which the crystal conducts best. That polarisation's ε₁ first rises through zero at 1.06 eV, but with an ε₂ of 25 that is too damped to count as a plasmon. The lowest zero that is sharp, or has little loss, is the plasmon at 19.18 eV.", "Up to 8 eV, the mean ε₂ of the transitions between bands has a local peak of 23 at 3.1 eV. For light polarised in the direction in which the crystal conducts best, the ε₂ of the transitions between bands is already over 1 at 0.3 eV, the lowest energy that is looked at, so no onset is given. A clear window, in which it stays under 1 just above the plasmon, is looked for only where the plasmon lies under 5 eV.", "At 633 nm, depending on the polarisation, the reflectance runs from 50 to 53%, a contrast of 3 points.", "The absorption of a small sphere of it in water has no strong, clear peak between 0.5 and 5 eV, but rises to 45 μm² per μm³ by 5 eV. The sphere's plasmon needs ε₁ near −3.5 and a small ε₂.", "From 0.3 eV, the lowest energy that is looked at, to 1.06 eV, ε₁ is negative for one polarisation and positive for another, and that is the widest of several such stretches. But to count as hyperbolic it has to be larger in size than ε₂ in both, and no such range is 0.05 eV wide. Within that stretch it comes nearest at 0.54 eV, where ε is −39 + 43i along a and 17 + 19i along c.", "The order of its spins splits polarisations that the structure makes alike, so its contrast between polarisations and any hyperbolic range may owe something to that order, and aren't given as values.", "The remaining notes are on the crystal's structure and ground state.", "In its magnetic order, a distortion strains the crystal by up to 1.9%, which is averaged out in the structure that is given."]}, "run_times": {"this_property": ["r²SCAN single point with independent-particle optics (8 atoms, 720 k-points, 180-point k-mesh for the optics, 127 bands, k·p interpolation between the k-points, spin-polarised): 4.0 min on 4 vCPUs (Intel Xeon)."]}}